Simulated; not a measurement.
{"formula": "V3Ir", "space_group": "Pm-3n", "property": "optical response and colour of a metal", "method": {"name": "r²SCAN", "program": "dft", "known_error": "In our tests on 21 metals, its reflectance near 633 nm missed the measured one by 4 percentage points in the median, but by 19 to 28 in copper, TiN and AuAl₂, and in an earlier test by 38 in VN."}, "notes": ["The spectrum is that of independent particles, without local fields or spin–orbit coupling. The free electrons' damping isn't calculated, but taken as 0.1 eV. The transitions between bands are smeared by 0.1 eV, and their lifetimes, which would smooth peaks and dips, are left out.", "A reflectance is a flat surface's at normal incidence, and the colour is that of its mirror reflection in daylight. They and ε are means over polarisations. The film is free-standing and has that mean ε, and the sunlight is AM1.5G. The sphere is far smaller than the wavelength, and a value for a range is a mean over photon energy.", "The lowest plasmon is taken as the first energy at which ε₁ rises through zero with an ε₂ under 2, or under 5 if that zero is sharp. The strongest peak of energy loss can lie far higher. Over 8 eV ε₁ often grazes zero, so the plasmon can be many eV wide, and another zero could have counted. Its energy hasn't been tested against measurement."], "caution": "The crystal's structure or ground state is in some doubt; see the notes after the results.", "values": {"unscreened_plasma_energy_of_free_electrons_eV": 3.97, "lowest_plasmon_eV": 10.73, "interband_onset_eV": null, "reflectance_percent": {"450 nm": 63, "550 nm": 65, "633 nm": 66, "650 nm": 67}, "permittivity_at_633_nm": {"ε1": -4.3, "ε2": 40}, "interband_ε2": {"0.5 eV": 65, "0.75 eV": 88, "1 eV": 59, "1.25 eV": 48, "1.5 eV": 45, "2 eV": 40, "3 eV": 19, "5 eV": 10}, "plasmonic_quality_−ε1/ε2_at_633_nm": 0.11, "colour_CIELAB": {"L*": 85, "a*": 1, "b*": 2, "C*": 2}, "sunlight_absorbed_by_an_opaque_piece_percent": 34, "daylight_through_a_10_nm_film_percent": 11, "absorption_of_a_small_sphere_in_water_um2_per_um3": {"400 to 700 nm": 9.4, "700 to 1350 nm": 2.8}, "mean_interband_ε2_from_800_to_2500_nm": 61}, "structure": {"cell": {"a": 4.756}, "sites": [["V", "6c", 0.25, 0, 0.5], ["Ir", "2a", 0, 0, 0]], "relaxed_in": "r²SCAN", "starting_structure": "a measured one from the Crystallography Open Database"}, "ground_state": {"method": "r²SCAN", "program": "dft", "energy_above_hull_meV_per_atom": 0, "magnetic_order": "none"}, "notes_on_the_results": {"notes": ["The mean ε₁ first rises through zero at 0.47 eV, but with an ε₂ of 80 that is too damped to count as a plasmon. The lowest zero that is sharp, or has little loss, is the plasmon at 10.73 eV.", "Up to 8 eV, the mean ε₂ of the transitions between bands has local peaks of 88 at 0.8 eV and 26 at 3.8 eV. It is already over 1 at 0.3 eV, the lowest energy that is looked at, so no onset is given. A clear window, in which it stays under 1 just above the plasmon, is looked for only where the plasmon lies under 5 eV.", "Between 0.5 and 5 eV, a small sphere of it in water absorbs with its most prominent peak at 3.20 eV, where its cross-section for each volume is 19 μm² per μm³ and ε is −2.1 + 18i. By 5 eV that cross-section has risen further, to 48. The sphere's plasmon needs ε₁ near −3.5 and a small ε₂.", "The remaining notes are on the crystal's structure and ground state.", "Learned potentials relaxed some other structures of this formula and put them higher, and DFT didn't calculate them, so one may still be lower."]}, "run_times": {"this_property": ["r²SCAN single point with independent-particle optics (8 atoms, 9×9×9 k-mesh, 75 empty bands): 83 s on 4 vCPUs (AMD EPYC)."]}}